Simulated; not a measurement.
{"formula": "YIrSn", "space_group": "Pnma", "property": "plasma frequency and Fermi velocity", "method": {"name": "r²SCAN", "program": "The DFT code and BoltzTraP2 26.3.1", "known_error": "In our tests on 28 metals, its plasma frequencies missed the measured ones by 13% in the median and were mostly too high, most of all in the magnets Fe and FeSn, at 1.7 and 2.6 times the measured."}, "notes": ["BoltzTraP2 interpolated the bands from 959 irreducible k-points. The sums over the Fermi surface are at 300 K, without spin–orbit coupling. The plasma frequency is Drude's, unscreened. All electrons are taken to have one mean free path λ, which isn't calculated. Correlations that make electrons heavier are left out."], "structure": {"cell": {"a": 6.998, "b": 4.549, "c": 7.995}, "sites": [["Y", "4c", 0.0204, 0.25, 0.1888], ["Ir", "4c", 0.2705, 0.25, 0.8973], ["Sn", "4c", 0.1654, 0.25, 0.5739]], "relaxed_in": "r²SCAN", "starting_structure": "a calculated one from the Materials Project"}, "values": {"plasma_frequency_eV": 3.87, "rms_fermi_velocity_1e5_m_per_s": 5.02, "resistivity_times_mean_free_path_1e-16_ohm_m2": 17.7, "lowest_plasma_frequency_eV": 2.98, "highest_plasma_frequency_eV": 4.4, "resistivity_times_mean_free_path_along_best_axis_1e-16_ohm_m2": 13.4, "resistivity_times_mean_free_path_along_worst_axis_1e-16_ohm_m2": 31.2}, "ground_state": {"method": "r²SCAN", "program": "dft", "energy_above_hull_meV_per_atom": 0, "magnetic_order": "none"}, "notes_on_the_results": {"notes": ["The plasma frequency is 4.40 eV along a, 4.07 along b and 2.98 along c, with a root mean square of 3.87.", "The resistivity times λ is 13.4 × 10⁻¹⁶ Ω m² along a, 16.0 along b and 31.2 along c, with a harmonic mean of 17.7."]}, "run_times": {"this_property": ["r²SCAN single point with band energies, 7 runs (12 atoms, 168 k-points): from 10 s (bands at 60 k-points) to 44 s (bands at 959 k-points) on 16 vCPUs (AMD EPYC), summing to 2.4 min.", "BoltzTraP2, band interpolation and Boltzmann transport, 4 runs (12 atoms, 8 bands): from 4 s (60 irreducible k-points) to 7 s (959 irreducible k-points) on 4 vCPUs (AMD EPYC), summing to 20 s.", "Together these used 39 vCPU-minutes."]}}